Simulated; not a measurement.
{"formula": "La2O2(O2)", "space_group": "C2/m", "property": "dielectric response", "method": {"name": "r²SCAN perturbation theory, at 0 K", "program": "dft", "known_error": "In our tests against measurements, in r²SCAN, electronic permittivities of main-group and closed-shell compounds were typically 4% too high (65 crystals), and static ones under 20 were 4% off (85, mostly measured at room temperature)."}, "notes": ["The indices and the reflectance, at normal incidence, hold well below the gap and above the vibrations, and the polarisability is by Clausius and Mossotti's relation. A single permittivity is a mean over directions, and the single index and the reflectance follow from the mean electronic permittivity. The principal indices are listed lowest first, and the birefringence is their spread.", "Tensors have x along a and y in the plane of a and b, and a Born tensor is that of the atom at its site's listed position, with a row for each direction of the field. An element's sites are numbered in the structure's order.", "The listed frequencies are harmonic, at Γ and transverse, with each degenerate set given once. Stability away from Γ wasn't calculated.", "The remaining notes are on the crystal's structure and ground state.", "The gap in r²SCAN is typically 20 to 30% too narrow, by our tests."], "caution": "The crystal's structure or ground state is in some doubt; see the notes after the results.", "values": {"static_permittivity": 16.0, "electronic_permittivity": 4.18, "ionic_permittivity": 11.8, "refractive_index": 2.04, "principal_refractive_indices": [1.986, 2.064, 2.08], "birefringence": 0.094, "reflectance_below_the_gap": 0.118, "electronic_polarisability_Å3_per_formula_unit": 11.2, "static_permittivity_tensor": [[15.5, 0, 2.5], [0, 16.1, 0], [2.5, 0, 16.3]], "electronic_permittivity_tensor": [[4.07, 0, 0.16], [0, 4.33, 0], [0.16, 0, 4.13]], "born_charges_e": [{"site": "La", "mean": 4.09, "tensor": [[3.93, 0, 0.3], [0, 4.15, 0], [0.3, 0, 4.18]]}, {"site": "O1", "mean": -1.46, "tensor": [[-1.47, 0, -0.18], [0, -1.18, 0], [-0.22, 0, -1.72]]}, {"site": "O2", "mean": -2.63, "tensor": [[-2.46, 0, -0.12], [0, -2.97, 0], [-0.08, 0, -2.45]]}], "infrared_active_frequencies_cm-1": [208, 212, 233, 274, 309, 456], "permittivity_that_each_adds": [1.88, 1.73, 4.12, 1.85, 2.03, 0.17], "other_optical_frequencies_cm-1": [106, 111, 213, 214, 279, 311, 384, 397, 906], "highest_polar_longitudinal_frequency_cm-1": 537}, "structure": {"cell": {"a": 6.339, "b": 4.373, "c": 6.587, "beta": 93.94}, "sites": [["La", "4i", 0.1978, 0, 0.7335], ["O", "4g", 0, 0.3312, 0], ["O", "4i", 0.1787, 0, 0.3673]], "relaxed_in": "r²SCAN", "starting_structure": "a calculated one from the Alexandria database"}, "ground_state": {"method": "r²SCAN", "program": "dft", "energy_above_hull_meV_per_atom": 37, "magnetic_order": "none"}, "notes_on_the_results": {"notes": ["Of the 11.8 that the ions add to the mean permittivity, 4.12 comes from the vibration at 233 cm⁻¹ (kinetic energy 83% O and 17% La), 2.03 from that at 309 cm⁻¹ (94% O) and 1.88 from that at 208 cm⁻¹ (88% O and 12% La). The polar vibrations' mean frequency, weighted by what each adds and taken over inverse squares, is 240 cm⁻¹.", "The lowest optical vibration's kinetic energy is 99% La, and the highest one's 100% O.", "The structure's symmetry forbids piezoelectricity.", "The remaining notes are on the crystal's structure and ground state.", "The crystal lies 37 meV per atom above another structure of this formula, one built by analogy with a form of NdO₂, in space group C2/m too but with its atoms arranged differently."]}, "run_times": {"this_property": ["r²SCAN DFPT Γ-point phonons, permittivity and Born charges with their ground state (6 atoms, 108 k-points, further k-points of its own for the field's response): 11 s on 16 vCPUs (AMD EPYC)."]}}